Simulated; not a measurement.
{"formula": "Rb3TbY2S6", "space_group": "C2/m", "property": "effective masses", "method": {"name": "r²SCAN+rVV10 without spin–orbit coupling or phonons, as the bare bands' conductivity masses, averaged over each edge's carriers at 300 K", "program": "Our DFT code and BoltzTraP2 26.3.1", "known_error": "We have no test with 4f electrons in the core, and in our tests against HSE06 with spin–orbit coupling, r²SCAN's mean masses were 8% off for the electrons of 12 semiconductors and 13% off for the holes of nine, which were mostly too light."}, "notes": ["A carrier's mass is the harmonic mean over directions.", "The distance to the next band is the least at one k-point, among the states within 0.1 eV of the edge.", "Real 4f levels, which are left out, can lie within the gap, and then take the place of a band edge.", "Spin–orbit coupling splits a degenerate valence top, and can make the holes' density-of-states mass lighter.", "Coordinates of k are in the reciprocal axes of the conventional cell.", "The remaining notes are on the crystal's structure and ground state.", "Tb is calculated as trivalent, with its 4f electrons held in the core, so their moment and levels are left out. Its PAW file is pslibrary's, regenerated with an added f projector that was set by agreement with VASP.", "The gap in r²SCAN+rVV10 is usually too narrow, but the 4f levels that are left out, above all Pr's and Tb's, can really lie inside a wide gap, and make the real one narrower still."], "structure": {"cell": {"a": 7.015, "b": 12.151, "c": 7.961, "beta": 107.09}, "sites": [["Rb", "2a", 0, 0, 0], ["Rb", "4g", 0, 0.3334, 0], ["Tb", "2d", 0, 0.5, 0.5], ["Y", "4h", 0, 0.1666, 0.5], ["S", "4i", 0.2307, 0, 0.6943], ["S", "8j", 0.2317, 0.333, 0.6942]], "relaxed_in": "r²SCAN+rVV10", "starting_structure": "a calculated one from the Alexandria database"}, "values": {"electron_mass_mₑ": 0.55, "electron_masses_by_direction_mₑ": {"along a": 0.5, "along b": 0.5, "normal to the ab plane": 0.68}, "electron_density_of_states_mass_mₑ": 1.4, "effective_density_of_conduction_states_at_300_K_per_cm3": 4e+19, "conduction_bottom_at": "zone-boundary point k = (0.5, 0.5, −0.5)", "distance_to_the_next_conduction_band_eV": 0.47, "hole_mass_mₑ": 0.94, "hole_masses_by_direction_mₑ": {"along b": 0.67, "along a": 0.67, "normal to the ab plane": 4.5}, "hole_density_of_states_mass_mₑ": 1.8, "effective_density_of_valence_states_at_300_K_per_cm3": 6e+19, "valence_top_at": "Γ", "distance_to_the_next_valence_band_eV": 0.0}, "ground_state": {"method": "r²SCAN+rVV10", "program": "our DFT code", "energy_above_hull_meV_per_atom": 0, "magnetic_order_without_4f_moments": "none"}, "notes_on_the_results": {"notes": ["Two bands meet at the valence top, to within 5 meV."]}, "run_times": {"this_property": ["Our DFT code, r²SCAN+rVV10 single point with band energies, 6 runs (12 atoms, 30 k-points): from 7 s (bands at 55 k-points) to 25 s (bands at 320 k-points) on 16 vCPUs, summing to 1.7 min.", "BoltzTraP2, band interpolation and Boltzmann transport (12 atoms, 6 bands, 675 irreducible k-points): 26 s on 4 vCPUs (Intel Xeon).", "Together these used 29 vCPU-minutes."]}}